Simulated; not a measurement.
{"formula": "C15H10N2S", "space_group": "P-1", "property": "spin–orbit splittings at the band edges", "method": {"name": "r²SCAN with spin–orbit coupling", "program": "dft", "known_error": "In our tests on 11 semiconductors with no atom heavier than tellurium, r²SCAN's split-off energies were typically 5% under the measured ones (in Carrier and Wei, arXiv:cond-mat/0403409), while its gaps are usually too narrow, and its spin splittings have had only one test against measurement (Sakano et al., arXiv:1205.3005)."}, "notes": ["The bands, and so the gap, were made self-consistent with spin–orbit coupling, with no atom moved.", "The crystal has an inversion, which with time reversal keeps every level twofold, so no band's spins are split.", "Coordinates of k are in the reciprocal axes of the conventional cell.", "The remaining notes are on the crystal's structure and ground state.", "In a crystal of molecules, the gap in r²SCAN+rVV10 was typically 35 to 45% narrower than by G₀W₀ in our tests."], "structure": {"cell": {"a": 3.755, "b": 12.074, "c": 13.315, "alpha": 74, "beta": 83.77, "gamma": 84.54}, "sites": [["C", "2i", -0.0037, 0.3084, 0.2067], ["C", "2i", 0.008, 0.1534, 0.124], ["C", "2i", 0.0722, 0.192, 0.2104], ["C", "2i", 0.1272, 0.7727, 0.9652], ["C", "2i", 0.1353, 0.6172, 0.8826], ["C", "2i", 0.197, 0.6568, 0.9678], ["C", "2i", 0.2121, 0.0999, 0.2931], ["C", "2i", 0.2466, 0.9929, 0.2706], ["C", "2i", 0.2763, 0.6871, 0.3986], ["C", "2i", 0.3152, 0.5775, 0.383], ["C", "2i", 0.3053, 0.118, 0.3859], ["C", "2i", 0.3829, 0.7818, 0.3171], ["C", "2i", 0.4296, 0.3452, 0.7929], ["C", "2i", 0.4602, 0.5607, 0.2873], ["C", "2i", 0.4666, 0.2349, 0.7785], ["H", "2i", 0.0424, 0.3394, 0.273], ["H", "2i", 0.1781, 0.8039, 0.0309], ["H", "2i", 0.1915, 0.5265, 0.8867], ["H", "2i", 0.1599, 0.7012, 0.4726], ["H", "2i", 0.2328, 0.504, 0.4461], ["H", "2i", 0.3021, 0.5969, 0.0364], ["H", "2i", 0.306, 0.3561, 0.8672], ["H", "2i", 0.3666, 0.163, 0.8402], ["H", "2i", 0.3876, 0.891, 0.4113], ["H", "2i", 0.4895, 0.4747, 0.2758], ["N", "2i", 0.3455, 0.8912, 0.3364], ["N", "2i", 0.3846, 0.1377, 0.4608], ["S", "2i", 0.1223, 0.0058, 0.1449]], "relaxed_in": "r²SCAN+rVV10", "starting_structure": "a measured one from the Crystallography Open Database"}, "values": {"r²SCAN_gap_without_the_coupling_eV": 2.75, "r²SCAN_gap_with_the_coupling_eV": 2.75, "valence_top_at": "zone-boundary point k = (0, 0, 0.5)", "conduction_bottom_at": "zone-boundary point k = (0.5, 0, 0)", "valence_spin_splitting_meV": 0, "valence_spin_splitting_coefficient_α_eV_Å": 0, "conduction_spin_splitting_meV": 0, "conduction_spin_splitting_coefficient_α_eV_Å": 0}, "ground_state": {"method": "r²SCAN+rVV10", "program": "dft", "energy_above_hull_meV_per_atom": 227, "magnetic_order": "none"}, "notes_on_the_results": {"notes": ["Without the coupling, neither edge is a threefold level that lies clear of the other bands, so no split-off energy is given.", "The remaining notes are on the crystal's structure and ground state.", "Its volume ends 7% smaller than in the measured structure from which it began. The calculation leaves out thermal and zero-point expansion."]}, "run_times": {"this_property": ["r²SCAN single point, 2 runs (56 atoms): 11 s (20 k-points) and 30 s (90 k-points) on 16 vCPUs (Intel Xeon).", "r²SCAN single point with band energies, 2 runs (56 atoms, 20 k-points): 18 s (bands at 45 k-points) and 53 s (bands at 104 k-points) on 16 vCPUs (Intel Xeon).", "r²SCAN+SOC single point with band energies (56 atoms, 20 k-points, with a search for the band edges over many further k-points): 38 s on 16 vCPUs (AMD EPYC).", "Together these used 40 vCPU-minutes."]}}